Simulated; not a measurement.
{"formula": "C4H6Mn2O6", "space_group": "P2_1/c", "property": "effective masses", "method": {"name": "r²SCAN+U+rVV10 without spin–orbit coupling or phonons, as the bare bands' conductivity masses, averaged over each edge's carriers at 300 K", "program": "The DFT code and BoltzTraP2 26.3.1"}, "notes": ["A carrier's mass is the harmonic mean over directions.", "The distance to the next band is the least at one k-point, among the states within 0.1 eV of the edge.", "The moments are held in their order, which a real crystal may have lost at 300 K. Another order, even of nearly the same energy, can halve or double a heavy mass.", "These masses can depend strongly on the U, and with the same U two codes differed by a quarter in one of our tests. Real carriers in such a crystal may hop as small polarons, which are left out.", "Coordinates of k are in the reciprocal axes of the conventional cell.", "The remaining notes are on the crystal's structure and ground state.", "In our tests on oxides of divalent Mn or Ni, the gap in r²SCAN with a U was mostly too narrow, by up to 1.8 eV.", "r²SCAN+U+rVV10 can choose the wrong magnetic order, or give one to a crystal that really has none."], "caution": "Some of these results are doubtful; see the notes after them.", "structure": {"cell": {"a": 7.911, "b": 7.407, "c": 5.836, "beta": 92.06}, "sites": [["Mn", "4e", 0.0267, 0.1017, 0.2571], ["H", "4e", 0.194, 0.6851, 0.9247], ["H", "4e", 0.4357, 0.6917, 0.55], ["H", "4e", 0.4926, 0.5297, 0.7585], ["C", "4e", 0.3009, 0.1414, 0.9113], ["C", "4e", 0.4816, 0.0762, 0.9154], ["O", "4e", 0.0746, 0.6596, 0.9097], ["O", "4e", 0.1842, 0.0263, 0.9448], ["O", "4e", 0.2736, 0.1945, 0.3725]], "relaxed_in": "r²SCAN+U+rVV10 (U = 1.7 eV on Mn)", "starting_structure": "a measured one from the Crystallography Open Database"}, "values": {"electron_mass_mₑ": 1.7, "electron_masses_by_direction_mₑ": {"along a": 1.1, "normal to the ab plane": 2.0, "along b": 3.0}, "electron_density_of_states_mass_mₑ": 2.7, "effective_density_of_conduction_states_at_300_K_per_cm3": 1.1e+20, "conduction_bottom_at": "near k = (0.06, 0.06, −0.18)", "distance_to_the_next_conduction_band_of_its_spin_eV": 0.13, "hole_mass_mₑ": 7.2, "hole_masses_by_direction_mₑ": {"along b": 3.2, "along c": 12, "normal to the bc plane": 43}, "hole_density_of_states_mass_mₑ": 7.1, "effective_density_of_valence_states_at_300_K_per_cm3": 4.8e+20, "valence_top_at": "zone-boundary point k = (0.5, 0.5, 0)", "distance_to_the_next_valence_band_of_its_spin_eV": 0.05}, "ground_state": {"method": "r²SCAN+U+rVV10", "program": "dft", "energy_above_hull_meV_per_atom": 76, "magnetic_order": "antiferromagnetic"}, "notes_on_the_results": {"on_the_method": {"known_error": "We have no test on magnets or on bands as narrow as its holes', whose masses depend strongly on the functional and the U, and whose real carriers often hop as small polarons."}}, "run_times": {"this_property": ["r²SCAN+U+rVV10 single point with band energies, 6 runs (36 atoms, 120 k-points, spin-polarised): from 30 s (bands at 1 k-point) to 77 s (bands at 291 k-points) on 16 vCPUs (AMD EPYC), summing to 5.7 min.", "BoltzTraP2, band interpolation and Boltzmann transport (36 atoms, 12 bands, 598 irreducible k-points): 8 s on 4 vCPUs (Intel Xeon).", "Together these used 91 vCPU-minutes."]}}